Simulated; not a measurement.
{"formula": "Pd2Ag3", "space_group": "P2_1/m", "property": "Bader charges", "method": {"name": "r²SCAN, with Bader's analysis of the density", "program": "our DFT code", "known_error": "In our tests on over 100 crystals, our DFT code's and VASP's mean charges of an element differed by 0.01 e in the median, and by about 0.3 e at most, in perchlorates, where our DFT code's match a calculation with all the electrons."}, "notes": ["A Bader charge is not an oxidation state: in a salt it's usually smaller, and in an alloy it also counts how the atoms share the space.", "Our own script averages the atoms' charges, and gives any maximum of the density on a bond between two like atoms of a non-metal or metalloid to those atoms.", "Electrons between the atoms, as in an electride, count as an atom's unless the density has a maximum there."], "structure": {"cell": {"a": 7.009, "b": 2.789, "c": 9.107, "beta": 111.56}, "sites": [["Pd", "2e", 0.1043, 0.25, 0.1406], ["Pd", "2e", 0.31, 0.25, 0.4565], ["Ag", "2e", 0.0709, 0.25, 0.6583], ["Ag", "2e", 0.532, 0.25, 0.2622], ["Ag", "2e", 0.6909, 0.25, 0.0277]], "relaxed_in": "r²SCAN", "starting_structure": "a calculated one from the Alexandria database"}, "values": {"mean_charges_e": {"Pd": -0.13, "Ag": 0.09}, "mean_basin_volumes_Å3": {"Pd": 16.7, "Ag": 16.4}}, "ground_state": {"method": "r²SCAN", "program": "our DFT code", "energy_above_hull_meV_per_atom": 72, "magnetic_order": "none"}, "notes_on_the_results": {"notes": ["The remaining notes are on the crystal's structure and ground state.", "Another structure of this formula, one built by analogy with a form of Pd₂Cu₃, in space group P4/mmm, lies 33 meV per atom below the crystal."]}, "run_times": {"this_property": ["Our DFT code, r²SCAN single point with Bader charges (10 atoms, 540 k-points): 38 s on 16 vCPUs (Intel Xeon)."]}}